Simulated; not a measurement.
{"formula": "Mg2CdZnO4", "space_group": "I-42m", "property": "point defect", "of": {"defect": "V on Mg's site"}, "method": {"name": "r²SCAN supercell at one k-point, searched from several starting structures in PBEsol, relaxed in VASP, given its energies by single points in our DFT code, corrected for its size, and set against HSE06's band edges", "program": "VASP 6.6.1 for the supercells' structures, with our DFT code for their energies, our DFT code for the band edges and the permittivity, and pydefect 0.10.1 for the correction", "known_error": "Twenty-nine levels of Ti to Cu, nearly all in tetrahedral semiconductors, were 0.2 eV from measured ones on average, but both in gaps of over 3.5 eV were 0.8 too high; formation energies were 0.5 eV off for Schottky and Frenkel pairs, nearly all in halides, and a like calculation of neutral oxygen vacancies was 0.8 eV off. All those tests but the oxygen vacancies' had VASP's energies for the supercells, and not our DFT code's. The cells weren't relaxed again in our DFT code, which would usually change the energies only slightly. A capture's relaxation and emission peak are more sensitive to that."}, "notes": ["Charges from +3 to +1 were calculated, in a supercell of 80 atoms whose images lie 10.4 Å apart. There, at one mean-value k-point, away from Γ, VASP relaxed twelve defect structures with PBEsol, and then, with r²SCAN, the best at each charge that the defect held. A relaxation stops, often at its first step in the second functional, once it is predicted to gain under 4 meV more in the first or 8 meV in the second, and that gain is counted. One that runs out of steps may have up to 50 meV left. The size correction (after Kumagai and Oba) uses a static permittivity of 7.2 to 7.5 by axis.", "The remaining notes are on the crystal's structure and ground state.", "The gap of an oxide of Zn, Cd, In or tetravalent Sn in r²SCAN is often half the real one."], "caution": "Some of these results are doubtful; see the notes after them.", "structure": {"cell": {"a": 4.707, "c": 9.241}, "sites": [["Mg", "4d", 0, 0.5, 0.25], ["Cd", "2a", 0, 0, 0], ["Zn", "2b", 0, 0, 0.5], ["O", "8i", 0.2304, 0.2304, 0.3649]], "relaxed_in": "r²SCAN", "starting_structure": "a calculated one from the Alexandria database"}, "values": {"host_band_gap_eV": 2.99, "stable_charges": [3, 2, 1, 0], "further_charges_may_be_stable": true, "transition_levels": [{"charges": "+3/+2", "above_valence_band_eV": 1.22, "below_conduction_band_eV": 1.77}, {"charges": "+2/+1", "above_valence_band_eV": 2.13, "below_conduction_band_eV": 0.86}, {"charges": "+1/0", "above_valence_band_eV": null, "below_conduction_band_eV": null}], "formation_energy_with_fermi_level_at_valence_band_top_eV": {"+3": -5.22, "+2": -4.0, "+1": -1.87, "0": null}, "formation_energy_with_fermi_level_in_mid_gap_eV": -1.01, "growth_for_these_energies": {"favours_the_defect": "most", "chemical_potentials_from_elements_at_0_K_eV": {"V": -3.25, "Mg": -3.43}, "in_equilibrium_with": ["the phases into which the crystal would decompose, in its place", "elemental Cd", "solid CdO from the Materials Project", "solid MgO from the Materials Project", "solid Mg₃V₂O₈ from the Materials Project"]}, "unpaired_electrons": {"+3": 0, "+2": 1, "+1": 2}, "capture_of_a_carrier": {"charge_before": 3, "captures": "electron", "zero_phonon_line_eV": 1.77, "relaxation_energy_eV": null, "mean_phonon_energy_meV": null, "huang_rhys_factor": null, "classical_barrier_to_nonradiative_capture_eV": null, "emission_peak_if_radiative_eV": null, "emission_width_at_300_K_eV": null}}, "ground_state": {"method": "r²SCAN", "program": "our DFT code", "energy_above_hull_meV_per_atom": 99, "magnetic_order": "none"}, "notes_on_the_results": {"notes": ["Aligned by the mean electrostatic potential, HSE06's valence-band top lies 0.83 eV below r²SCAN's, and its conduction-band bottom 0.26 eV above r²SCAN's, whose gap is 1.90 eV with the supercell's settings. Unless it is said below, a deep level stays put while those edges move, so its depth changes by that edge's shift.", "The formation energies and levels are from single points in our DFT code with r²SCAN, at the same k-point, on the structures that VASP relaxed: the perfect cell's and the defect's at charges of +3, +2 and +1. The elements' energies are our DFT code's too, as the chemical potentials are. The structures, the spins, the orbitals that decide which states count, the band masses and the relaxation that follows a capture are VASP's. So are r²SCAN's own gap and band edges above.", "The level (+1/0) isn't given: a further electron may well be held like the one before it, but this method can't show how deeply. It isn't known whether the defect can turn negative.", "At a charge of +3, it has 4 O at 1.74 Å, where Mg had 4 O at 1.98 Å. At a charge of +2, with one unpaired electron and 97% of the atoms' spin on one V, it has 4 O at 1.83 Å, where Mg had 4 O at 1.98 Å. At a charge of +1, with two unpaired electrons and 98% of the atoms' spin on one V, it has 4 O at 1.93 Å, where Mg had 4 O at 1.98 Å.", "These energies put the crystal 99 meV per atom above its competing phases of other formulas, so it is taken as level with them, which narrows the chemical potentials' range or fixes them.", "At a charge of +3 the defect can capture an electron from the conduction-band bottom, which frees 1.77 eV. The energy that the atoms then give to phonons is uncertain, since before they move the captured carrier may lie partly in a band, so it isn't given, and nor is what follows from it. Any error in HSE06's gap passes into these energies. Transitions within V's own d or f shells weren't calculated.", "At a charge of +1 at least one starting structure didn't settle, or rearranged the whole cell, and is left out. Where V has a partly filled d or f shell, its levels are less sure, since r²SCAN misplaces such a shell.", "These numbers aren't settled, and are only for information. With the Fermi level at the valence-band top, the formation energy came out at 1.05 eV or less at a charge of 0. A bound isn't a run's energy, but that of the next charge with a weakly bound carrier added.", "O₂ is taken as no richer than at 1000 K and 1 bar, and all else is at 0 K. With the Fermi level less than 2.00 eV above the valence-band top its energy is below zero, so it would form until it had pushed the Fermi level back. No growth is in equilibrium with so unstable a crystal. Its own atoms' chemical potentials are on average 0.10 eV higher than those that are used, and one element's may be many times that, which would shift the formation energies, but not the levels.", "The size correction reaches 2.4 eV, so the energy at a charge of +3 is less sure. Only the nearest neighbours are listed, so longer bonds may be left out. HSE06 often makes so wide a gap too narrow, by a few tenths of an eV or, in the widest, by over 2 eV, so levels may lie further from one edge or both than is given, and one just inside the true gap may be missed. The edges' error also passes into the formation energies of charged states, and of those with a shallow or localised carrier."]}, "run_times": {"this_property": ["Our DFT code, r²SCAN single point, 5 runs: from 4 s (8 atoms, 5×5×5 k-mesh) to 67 s (80 atoms, 1 k-point, spin-polarised, charged cell) on 4 vCPUs, summing to 3.0 min.", "Our DFT code, HSE06 single point with band energies (8 atoms, 5×5×5 k-mesh, bands at 1 k-point): 26 s on 16 vCPUs (Intel Xeon).", "Our DFT code, r²SCAN single point with band energies (8 atoms, 6×6×6 k-mesh, bands at 4 k-points): 7 s on 4 vCPUs (Intel Xeon).", "Our DFT code, r²SCAN DFPT Γ-point phonons, permittivity and Born charges with their ground state (8 atoms, 128 k-points, further k-points of its own for the field's response): 39 s on 4 vCPUs (AMD EPYC).", "pydefect, finite-size charge corrections, 15 runs: 2 to 3 s each on 4 vCPUs, summing to 35 s.", "Its runs, timed or not, include those on the perfect crystal, and any on an element, but not those behind its hull of competing phases."]}}